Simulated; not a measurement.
{"formula": "CdMnSe2", "space_group": "P3m1", "property": "electric field gradients and quadrupole couplings", "method": {"name": "r²SCAN+rVV10", "program": "dft", "known_error": "In our tests on 74 crystals, none a known magnet or with a U, 83 quadrupole couplings lay typically 10% from the measured ones, but small ones can be far off, and in four salts with nearly degenerate d orbitals Fe's Mössbauer splittings were mostly 1.6 to 3 times too large."}, "notes": ["The gradients are for atoms at rest. Vzz is the tensor's principal value of largest size. A coupling is the size of eQVzz/h, for the isotope's tabulated quadrupole moment Q (Stone, IAEA, INDC(NDS)-0833, 2021). A site's number counts its element's sites in the structure's order.", "The gradients are those of the magnetic state, whose order, uneven filling of the orbitals or slight distortion can give a site a gradient or an asymmetry that the structure's symmetry forbids. Where it makes a site's atoms differ, the largest is given. An NQR line leaves out the hyperfine field of that order, which would split it.", "The remaining notes are on the crystal's structure and ground state.", "Without a U, the gap in r²SCAN+rVV10 of a compound with moments on an open d shell can be several times too narrow.", "r²SCAN+rVV10 can choose the wrong magnetic order, or give one to a crystal that really has none."], "caution": "The crystal's structure or ground state is in some doubt; see the notes after the results.", "structure": {"cell": {"a": 4.215, "c": 6.898}, "sites": [["Cd", "1a", 0, 0, 0], ["Mn", "1b", "1/3", "2/3", 0.4915], ["Se", "1a", 0, 0, 0.3829], ["Se", "1b", "1/3", "2/3", 0.8577]], "relaxed_in": "r²SCAN+rVV10", "starting_structure": "a calculated one from the Materials Project"}, "values": {"sites": {"Cd": {"Vzz_1e21_V_per_m2": -0.23, "asymmetry": 0.48}, "Mn": {"Vzz_1e21_V_per_m2": -0.26, "asymmetry": 0.23, "Vzz_axis": "towards a neighbouring Se", "isotope": "55Mn", "quadrupole_coupling_size_MHz": 2.11, "highest_NQR_line_MHz": 0.627}, "Se1": {"Vzz_1e21_V_per_m2": 4.69, "asymmetry": 0.05}, "Se2": {"Vzz_1e21_V_per_m2": -2.38, "asymmetry": 0.1}}}, "ground_state": {"method": "r²SCAN+rVV10", "program": "dft", "energy_above_hull_meV_per_atom": 23, "magnetic_order": "antiferromagnetic"}, "notes_on_the_results": {"notes": ["By Löwdin's projections, Mn's d orbitals hold 5.35 electrons, and dxy + dx²−y² − (dxz + dyz)/2 − dz² is −0.01, with z along the axis of Vzz. These counts move charge from anions to cations, so they compare only between sites with like neighbours, and to about 0.03 electron. A positive imbalance makes Vzz more positive, but uneven p orbitals, which aren't counted, often outweigh it.", "The remaining notes are on the crystal's structure and ground state.", "A non-collinear magnetic order, of which none was calculated, is likely to be lower.", "In its magnetic order, a distortion strains the crystal by up to 0.2%, which is averaged out in the structure that is given."]}, "run_times": {"this_property": ["r²SCAN+rVV10 single point with electric field gradients (16 atoms, 144 k-points, spin-polarised): 66 s on 16 vCPUs (Intel Xeon).", "r²SCAN+rVV10 single point (16 atoms, 144 k-points, spin-polarised): 1.7 min on 16 vCPUs (Intel Xeon).", "Together these used 44 vCPU-minutes."]}}